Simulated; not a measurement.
{"material": "amorphous Dy₀.₈Si₀.₂O₁.₆ on SiGe", "family": "amorphous insulators on silicon, germanium and other cubic channels", "design": {"channel": "SiGe", "host": "Dy", "guest": "Si", "share": 0.2, "nitrogen": 0}, "what": "one cell of amorphous Dy₀.₈Si₀.₂O₁.₆", "formula": "Dy32O64Si8", "method": "Quenched from the melt with the learned potential PET-MAD, which also gave the vibrations, and relaxed with its cell in r²SCAN (our DFT code). The gap with vibrations is from one snapshot, so its difference from the gap at rest is noisy. A gap is at Γ. It passes over one filled level for every 20 anions, and up to as many empty ones that are spread over fewer than ten atoms. The optical permittivity is from r²SCAN in VASP.", "check_against_measurements": {"summary": "This method failed its check, against internal photoemission from one group on 12 channels and photoemission from seven groups on silicon. Between channels, a change in the insulator's conduction edge over the channel's valence edge was 0.68 eV off (root mean square), where 0.5 was allowed and predicting no change gives 0.70. A change of insulator was 0.69 eV off for electrons, against 0.64, and 0.87 for holes, against 0.92. Without silica, both were about twice as far off as predicting no change. Against internal photoemission, the conduction edges of insulators other than silica lay 0.5 eV too low on silicon, on average, and 0.5 eV too high on germanium. Barriers for holes were 0.7 eV too high on average, and Al₂O₃'s and HfO₂'s on silicon 0.9 to 2.3 eV too high. Nine of the alloy channels weren't compared, SiGe among them. The channel's gap, which the barrier for electrons subtracts, is unchecked, as are the density, the permittivity and the bonds.", "properties": {}}, "known_limit": "Where our DFT code holds a lanthanide's 4f shell in the core, it uses pslibrary's PAW files with an added f projector. That projector was set by agreement with VASP, so a repeat in VASP isn't wholly independent.", "caveats": ["The learned potential treated Dy as Y. DFT has Dy with its 4f shell in the core, so the edges leave out any 4f levels.", "By our own rule, a cell is partly crystallised if its cations' strongest Bragg peak is over half a perfect crystal's. Glassy ones have 0.15 to 0.4 of it, and some lie between.", "The hybrid's gaps of these glasses can miss those of real films by about 2 eV either way. Silica's is 9.9 eV against a measured 8.9 (Afanas'ev and Stesmans, 2000)."], "quench_ps": 13.8, "partly_crystallised": false, "density_g_cm3": 7.134, "optical_permittivity_zz": 3.445, "gap_ev": {"r2scan": 4.465, "hse06": 5.47, "dielectric_dependent_pbe0": 6.575, "dielectric_dependent_pbe0_with_vibrations": 6.304}, "cations": {"Dy": {"anions_around": 6.438, "median_bond_angstrom": 2.294}, "Si": {"anions_around": 4.0, "median_bond_angstrom": 1.631}}, "largest_force_left_ev_angstrom": 0.035, "structure_from_learned_potential": {"lattice_angstrom": [[11.513, 0.0, 0.0], [0.0, 11.513, 0.0], [0.0, 0.0, 11.513]], "sites_fractional": [["O", 0.3306, 0.3496, 0.6131], ["O", 0.3218, 0.4415, 0.3386], ["O", 0.7892, 0.4184, 0.0402], ["O", 0.9485, 0.1039, 0.1165], ["O", 0.0974, 0.4056, 0.6011], ["O", 0.3566, 0.0483, 0.7834], ["Si", 0.5349, 0.6564, 0.856], ["Si", 0.2115, 0.3783, 0.6801], ["Dy", 0.8965, 0.9923, 0.5171], ["O", 0.8389, 0.9219, 0.6877], ["Dy", 0.256, 0.0154, 0.6029], ["O", 0.5436, 0.7692, 0.9418], ["O", 0.1167, 0.0227, 0.758], ["Dy", 0.9175, 0.368, 0.7171], ["Dy", 0.4499, 0.2136, 0.7142], ["O", 0.7916, 0.2547, 0.8249], ["Dy", 0.4147, 0.8134, 0.0786], ["Si", 0.0793, 0.7684, 0.5853], ["O", 0.6111, 0.5503, 0.9067], ["O", 0.7683, 0.1457, 0.4917], ["Dy", 0.5808, 0.0906, 0.477], ["Dy", 0.7629, 0.7017, 0.6722], ["Dy", 0.5761, 0.0628, 0.0886], ["O", 0.6285, 0.5095, 0.4295], ["O", 0.8433, 0.574, 0.3634], ["O", 0.1387, 0.8676, 0.2317], ["Dy", 0.8701, 0.5669, 0.932], ["O", 0.1402, 0.7765, 0.7135], ["O", 0.5917, 0.8766, 0.1348], ["O", 0.8801, 0.6326, 0.1065], ["Dy", 0.8875, 0.4651, 0.2037], ["O", 0.3694, 0.0137, 0.0897], ["O", 0.2592, 0.4594, 0.042], ["O", 0.9863, 0.1023, 0.3719], ["Si", 0.0683, 0.1546, 0.7593], ["O", 0.0292, 0.3665, 0.1038], ["Dy", 0.8171, 0.1141, 0.2733], ["O", 0.4014, 0.7132, 0.4323], ["O", 0.882, 0.3939, 0.5341], ["Dy", 0.4693, 0.5663, 0.3101], ["O", 0.5758, 0.7158, 0.7344], ["O", 0.1808, 0.2471, 0.7452], ["O", 0.8618, 0.9922, 0.9208], ["Dy", 0.6589, 0.8601, 0.3165], ["Dy", 0.2276, 0.7356, 0.3305], ["Dy", 0.6125, 0.3074, 0.2097], ["Dy", 0.1429, 0.3485, 0.9455], ["O", 0.1853, 0.1577, 0.4803], ["O", 0.4033, 0.6078, 0.8715], ["O", 0.4911, 0.3183, 0.8713], ["Dy", 0.9781, 0.8503, 0.817], ["O", 0.817, 0.9359, 0.3648], ["Dy", 0.2186, 0.6612, 0.8472], ["Dy", 0.7223, 0.8389, 0.9932], ["O", 0.4058, 0.1275, 0.5454], ["O", 0.0241, 0.1893, 0.8863], ["O", 0.5869, 0.0471, 0.6812], ["O", 0.9525, 0.7073, 0.6111], ["O", 0.2463, 0.1853, 0.0185], ["O", 0.8193, 0.7446, 0.8581], ["O", 0.0418, 0.404, 0.3491], ["O", 0.9755, 0.1759, 0.6552], ["Dy", 0.1766, 0.4503, 0.216], ["Dy", 0.6556, 0.3883, 0.8102], ["O", 0.1399, 0.6786, 0.4957], ["O", 0.7848, 0.3142, 0.2952], ["O", 0.5397, 0.2679, 0.3889], ["Si", 0.7121, 0.6183, 0.3927], ["O", 0.9878, 0.4317, 0.8736], ["Dy", 0.7052, 0.3412, 0.4844], ["Si", 0.9404, 0.9884, 0.0403], ["O", 0.2951, 0.914, 0.4232], ["Si", 0.4084, 0.8434, 0.4825], ["O", 0.6088, 0.3031, 0.6482], ["O", 0.3014, 0.8305, 0.9241], ["O", 0.0982, 0.6184, 0.245], ["O", 0.2765, 0.1646, 0.2513], ["Dy", 0.4922, 0.9105, 0.774], ["O", 0.5293, 0.9062, 0.4475], ["O", 0.3833, 0.8641, 0.6201], ["Dy", 0.0182, 0.2599, 0.4689], ["O", 0.8745, 0.8849, 0.1129], ["Dy", 0.0246, 0.7499, 0.1187], ["O", 0.7177, 0.7209, 0.4885], ["O", 0.6256, 0.9886, 0.9107], ["O", 0.7923, 0.5165, 0.7411], ["O", 0.0612, 0.9311, 0.9912], ["O", 0.7203, 0.1802, 0.0963], ["Dy", 0.8765, 0.2582, 0.0046], ["Dy", 0.1561, 0.0292, 0.3272], ["Dy", 0.4398, 0.4514, 0.9958], ["Dy", 0.7474, 0.0698, 0.7771], ["O", 0.075, 0.9016, 0.533], ["Dy", 0.9987, 0.5427, 0.4699], ["O", 0.5259, 0.4628, 0.1609], ["O", 0.2189, 0.4666, 0.7887], ["O", 0.0513, 0.6932, 0.9319], ["O", 0.6433, 0.6719, 0.281], ["Si", 0.3346, 0.1526, 0.1231], ["Dy", 0.2335, 0.0076, 0.9264], ["O", 0.3594, 0.6843, 0.1964], ["Dy", 0.3465, 0.272, 0.4281], ["O", 0.4588, 0.2193, 0.1175], ["O", 0.6285, 0.0631, 0.28]]}, "structure_after_r2scan": {"lattice_angstrom": [[11.614, 0.003, 0.064], [0.003, 11.232, 0.4], [0.064, 0.4, 11.521]], "sites_fractional": [["O", 0.329, 0.3527, 0.6071], ["O", 0.3141, 0.4446, 0.3353], ["O", 0.7957, 0.4186, 0.0474], ["O", 0.9465, 0.1031, 0.1089], ["O", 0.0973, 0.4117, 0.5938], ["O", 0.3546, 0.0465, 0.7856], ["Si", 0.5393, 0.6536, 0.8613], ["Si", 0.2107, 0.3837, 0.6737], ["Dy", 0.8898, 0.9675, 0.506], ["O", 0.8368, 0.9154, 0.686], ["Dy", 0.2541, 0.0083, 0.6104], ["O", 0.5488, 0.7658, 0.9447], ["O", 0.1164, 0.0197, 0.7612], ["Dy", 0.9207, 0.384, 0.7115], ["Dy", 0.4487, 0.2142, 0.7119], ["O", 0.7973, 0.2622, 0.8195], ["Dy", 0.4211, 0.8151, 0.0778], ["Si", 0.0808, 0.7644, 0.5848], ["O", 0.6084, 0.5385, 0.9139], ["O", 0.7659, 0.1266, 0.526], ["Dy", 0.5756, 0.0887, 0.4791], ["Dy", 0.7658, 0.7112, 0.6718], ["Dy", 0.5757, 0.0779, 0.0614], ["O", 0.6307, 0.5096, 0.4366], ["O", 0.8415, 0.5757, 0.358], ["O", 0.1375, 0.8714, 0.2373], ["Dy", 0.8794, 0.5689, 0.9397], ["O", 0.1335, 0.7687, 0.7154], ["O", 0.5938, 0.8915, 0.1254], ["O", 0.8881, 0.6279, 0.1126], ["Dy", 0.8878, 0.454, 0.2083], ["O", 0.3727, 0.0148, 0.09], ["O", 0.2555, 0.4791, 0.028], ["O", 0.9778, 0.0997, 0.3755], ["Si", 0.0689, 0.1555, 0.7663], ["O", 0.0348, 0.3706, 0.1039], ["Dy", 0.8199, 0.11, 0.2585], ["O", 0.4042, 0.7064, 0.4395], ["O", 0.8816, 0.3945, 0.5276], ["Dy", 0.4724, 0.5585, 0.315], ["O", 0.5826, 0.7189, 0.7384], ["O", 0.1798, 0.2493, 0.7451], ["O", 0.864, 0.0005, 0.9091], ["Dy", 0.6459, 0.8679, 0.3105], ["Dy", 0.2351, 0.7349, 0.3349], ["Dy", 0.6104, 0.2953, 0.2172], ["Dy", 0.1448, 0.3507, 0.9457], ["O", 0.1798, 0.1556, 0.4852], ["O", 0.4075, 0.6077, 0.8723], ["O", 0.4925, 0.309, 0.8715], ["Dy", 0.9828, 0.8526, 0.8195], ["O", 0.808, 0.9337, 0.3516], ["Dy", 0.2228, 0.6544, 0.8611], ["Dy", 0.724, 0.8483, 0.9849], ["O", 0.4012, 0.1236, 0.5485], ["O", 0.0376, 0.1791, 0.8984], ["O", 0.5805, 0.0463, 0.675], ["O", 0.9498, 0.711, 0.5952], ["O", 0.2473, 0.1902, 0.0224], ["O", 0.8221, 0.7449, 0.8609], ["O", 0.0413, 0.3962, 0.3435], ["O", 0.971, 0.1841, 0.6701], ["Dy", 0.1758, 0.4574, 0.2098], ["Dy", 0.6561, 0.3886, 0.8066], ["O", 0.1452, 0.6766, 0.5003], ["O", 0.7812, 0.3016, 0.3033], ["O", 0.5354, 0.2738, 0.3953], ["Si", 0.7135, 0.622, 0.3922], ["O", 0.9854, 0.4256, 0.8756], ["Dy", 0.7088, 0.3371, 0.4861], ["Si", 0.9385, 0.9916, 0.0301], ["O", 0.2944, 0.9096, 0.4293], ["Si", 0.4067, 0.8361, 0.4902], ["O", 0.6156, 0.2956, 0.6527], ["O", 0.2997, 0.8297, 0.9325], ["O", 0.0971, 0.6201, 0.2631], ["O", 0.279, 0.159, 0.2555], ["Dy", 0.4923, 0.9086, 0.7764], ["O", 0.5247, 0.9054, 0.4494], ["O", 0.3831, 0.8547, 0.6277], ["Dy", 0.0113, 0.2529, 0.4751], ["O", 0.8706, 0.8839, 0.1065], ["Dy", 0.0239, 0.7536, 0.1241], ["O", 0.7199, 0.7242, 0.4845], ["O", 0.6275, 0.9988, 0.897], ["O", 0.7925, 0.5232, 0.7418], ["O", 0.0591, 0.929, 0.991], ["O", 0.722, 0.1844, 0.0887], ["Dy", 0.8798, 0.2623, 0.9937], ["Dy", 0.151, 0.0247, 0.3393], ["Dy", 0.4409, 0.4383, 0.0004], ["Dy", 0.7519, 0.0854, 0.739], ["O", 0.0785, 0.9045, 0.5287], ["Dy", 0.0061, 0.5474, 0.4505], ["O", 0.5224, 0.4595, 0.1654], ["O", 0.2172, 0.4708, 0.7795], ["O", 0.0522, 0.6923, 0.9402], ["O", 0.6402, 0.6772, 0.2801], ["Si", 0.3353, 0.1515, 0.1265], ["Dy", 0.2317, 0.0121, 0.9322], ["O", 0.3629, 0.6849, 0.2033], ["Dy", 0.3373, 0.2688, 0.4276], ["O", 0.4543, 0.2289, 0.1137], ["O", 0.6244, 0.0785, 0.2772]]}, "run_times": ["r²SCAN and HSE06 on the channel's crystal in our DFT code (8 atoms): 40 s on 16 vCPUs (AMD EPYC).", "melt, quench and vibrations of the glass with PET-MAD, 6 runs (104 atoms): 2,718 to 3,386 s each on 4 vCPUs (AMD EPYC).", "r²SCAN relaxation of the glass in our DFT code, 6 runs (104 atoms): 102 to 587 s each on 16 vCPUs (AMD EPYC, Intel Xeon).", "levels of the glass in our DFT code, once with HSE06 and twice with dielectric-dependent PBE0, 6 runs (104 atoms): 257 to 673 s each on 16 vCPUs (AMD EPYC, Intel Xeon).", "melt and quench of the insulator on the channel with PET-MAD, 10 runs (221 atoms): 556 to 2,001 s each on 16 vCPUs (AMD EPYC, Intel Xeon).", "r²SCAN relaxation of the stack in our DFT code, 10 runs (221 atoms): 196 to 421 s each on 16 vCPUs (AMD EPYC, Intel Xeon)."]}